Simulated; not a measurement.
{"formula": "YMoN3", "space_group": "P2_1/m", "property": "electric field gradients and quadrupole couplings", "method": {"name": "r²SCAN", "program": "dft", "known_error": "In our tests on 74 crystals, 83 quadrupole couplings of various elements lay typically 10% from the measured ones, and within 25% four times in five, though small ones can be far off."}, "notes": ["The gradients are for atoms at rest. Vzz is the tensor's principal value of largest size. A coupling is the size of eQVzz/h, for the isotope's tabulated quadrupole moment Q (Stone, IAEA, INDC(NDS)-0833, 2021). A site's number counts its element's sites in the structure's order.", "The remaining notes are on the crystal's structure and ground state.", "The gap in r²SCAN is typically 20 to 30% too narrow, by our tests."], "values": {"sites": {"Y": {"Vzz_1e21_V_per_m2": -6.21, "asymmetry": 0.42}, "Mo": {"Vzz_1e21_V_per_m2": -6.69, "asymmetry": 0.24, "isotope": "95Mo", "quadrupole_coupling_size_MHz": 3.56, "highest_NQR_line_MHz": 1.06}, "N1": {"Vzz_1e21_V_per_m2": 3.26, "asymmetry": 0.32, "Vzz_axis": "along b", "isotope": "14N", "quadrupole_coupling_size_MHz": 1.61, "highest_NQR_line_MHz": 1.34}, "N2": {"Vzz_1e21_V_per_m2": -2.11, "asymmetry": 0.14, "Vzz_axis": "at 20° to its shortest bond (to Mo)", "isotope": "14N", "quadrupole_coupling_size_MHz": 1.04, "highest_NQR_line_MHz": 0.819}, "N3": {"Vzz_1e21_V_per_m2": 1.5, "asymmetry": 0.48, "Vzz_axis": "along b", "isotope": "14N", "quadrupole_coupling_size_MHz": 0.741, "highest_NQR_line_MHz": 0.644}}}, "structure": {"cell": {"a": 5.565, "b": 3.661, "c": 8.011, "beta": 109.86}, "sites": [["Y", "2e", 0.2186, 0.25, 0.1839], ["Mo", "2e", 0.1603, 0.25, 0.6749], ["N", "2e", 0.0766, 0.25, 0.8789], ["N", "2e", 0.497, 0.25, 0.7317], ["N", "2e", 0.9938, 0.25, 0.3905]], "relaxed_in": "r²SCAN", "starting_structure": "a calculated one from the Alexandria database"}, "ground_state": {"method": "r²SCAN", "program": "dft", "energy_above_hull_meV_per_atom": 17, "magnetic_order": "none"}, "notes_on_the_results": {"notes": ["By Löwdin's projections, N1's p orbital along the axis of Vzz holds 1.30 electrons, and the two across it 1.43 each on average; N2's p orbital along the axis of Vzz holds 1.36 electrons, and the two across it 1.37 each on average; N3's p orbital along the axis of Vzz holds 1.34 electrons, and the two across it 1.45 each on average. These counts move charge from anions to cations, so they compare only between sites with like neighbours, and to about 0.03 electron. In our tests an imbalance of under 0.2 electron followed the gradient poorly.", "The remaining notes are on the crystal's structure and ground state.", "The crystal lies 17 meV per atom above another structure of this formula, one from the Materials Project in space group C2/c."]}, "run_times": {"this_property": ["r²SCAN single point with electric field gradients (10 atoms, 240 k-points): 12 s on 4 vCPUs (AMD EPYC).", "r²SCAN single point (10 atoms, 240 k-points): 17 s on 4 vCPUs (AMD EPYC).", "Together these used 1.9 vCPU-minutes."]}}